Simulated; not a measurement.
{"formula": "Li(O2)4", "space_group": "R-3m", "property": "phonon spectrum", "method": {"name": "harmonic phonons by finite displacements in r²SCAN", "program": "The DFT code for the forces and phonopy 4.13 for the interpolation, with our own scripts for the force constants and sums", "known_error": "In our tests on crystals that r²SCAN makes magnetic metals, the highest optical frequency at Γ, without any longitudinal shift, was typically 4% from the measured one and at worst 19% (12 crystals), but it gave a stable ferromagnet (hcp Co) a large imaginary mode in two programs."}, "notes": ["The force constants are from frozen waves at 4 distinct wavevectors, on a superlattice that is at least 10 Å across. The softest waves were calculated again with more k-points.", "The electrons are smeared by 0.15 eV, which weakens any anomaly that comes from the Fermi surface.", "The sums over the modes are given whether or not the crystal survives to each temperature, and leave out anharmonicity, thermal expansion, the electrons' part and the spins' part.", "The forces are those of its calculated ferrimagnetic order at 0 K.", "The k-points can move a metal's low modes far: in our tests a denser mesh raised one by half in one metal, and made a large imaginary one real in another.", "The spectrum is that of this magnetic state, and weak moments that the real metal lacks could hide an instability.", "An instability that the Fermi surface causes between the calculated wavevectors could be missed, as could a weak one to a uniform strain.", "The Debye temperature is that of a Debye spectrum with the same mean frequency, and can lie far from the usual one, which rests on the sound waves.", "The dispersion's lines are in the reciprocal axes of the conventional cell, and run from Γ up to the wave that doubles the primitive cell. A point with * is interpolated, which is least sure for the lowest branches, and can make a real mode imaginary.", "Wavevectors q are in the reciprocal axes of the conventional cell.", "The remaining notes are on the crystal's structure and ground state.", "r²SCAN can give a metal moments that are too large, or that the real one lacks, and can choose the wrong order."], "caution": "Some of these results are doubtful; see the notes after them.", "values": {"has_imaginary_modes": false, "highest_frequency_cm-1": 1580, "optical_frequencies_at_gamma_cm-1": [77, 85, 85, 118, 132, 132, 139, 147, 147, 177, 177, 183, 218, 218, 271, 271, 284, 303, 303, 367, 1282, 1282, 1478, 1580], "frequencies_at_zone_boundary_cm-1": {"q = (0, 0, 3/2)": [55, 55, 65, 87, 87, 116, 119, 141, 141, 173, 173, 174, 174, 183, 195, 195, 205, 221, 221, 282, 301, 301, 360, 1301, 1301, 1439, 1576], "q = (1/2, 0, 1/2)": [59, 67, 75, 78, 93, 106, 115, 115, 130, 131, 160, 178, 183, 185, 202, 213, 220, 235, 268, 281, 303, 310, 356, 1272, 1370, 1417, 1571], "q = (0, 1/2, 1)": [65, 70, 79, 93, 112, 113, 114, 118, 127, 132, 158, 179, 191, 197, 198, 199, 218, 222, 256, 275, 304, 305, 344, 1299, 1362, 1397, 1571]}, "dispersion_cm-1": {"(ζ, 0, 0)": {"ζ = 0": [0, 0, 0, 77, 85, 85, 117, 132, 132, 139, 147, 147, 177, 177, 183, 218, 218, 271, 271, 284, 303, 303, 367, 1282, 1282, 1478, 1580], "ζ = 3/4*": [58, 68, 71, 91, 97, 108, 116, 129, 129, 135, 159, 176, 183, 184, 194, 216, 217, 227, 245, 282, 302, 305, 355, 1287, 1331, 1433, 1574], "ζ = 3/2": [65, 70, 79, 93, 112, 113, 114, 118, 127, 132, 158, 179, 191, 197, 198, 199, 218, 222, 256, 275, 304, 305, 344, 1299, 1362, 1397, 1571]}, "(ζ, ζ, 0)": {"ζ = 0": [0, 0, 0, 77, 85, 85, 117, 132, 132, 139, 147, 147, 177, 177, 183, 218, 218, 271, 271, 284, 303, 303, 367, 1282, 1282, 1478, 1580], "ζ = 1/3*": [68, 71, 81, 89, 96, 99, 109, 114, 133, 142, 162, 168, 187, 188, 199, 216, 216, 240, 260, 276, 306, 307, 347, 1290, 1375, 1395, 1571], "ζ = 1/2": [65, 70, 79, 93, 112, 113, 114, 118, 127, 132, 158, 179, 191, 197, 198, 199, 218, 222, 256, 275, 304, 305, 344, 1299, 1362, 1397, 1571]}, "(0, 0, ζ)": {"ζ = 0": [0, 0, 0, 77, 85, 85, 117, 132, 132, 139, 147, 147, 177, 177, 183, 218, 218, 271, 271, 284, 303, 303, 367, 1282, 1282, 1478, 1580], "ζ = 3/4*": [42, 42, 72, 89, 89, 90, 129, 133, 133, 146, 146, 161, 179, 179, 183, 216, 216, 247, 247, 283, 302, 302, 364, 1292, 1292, 1459, 1577], "ζ = 3/2": [55, 55, 65, 87, 87, 116, 119, 141, 141, 173, 173, 174, 174, 183, 195, 195, 205, 221, 221, 282, 301, 301, 360, 1301, 1301, 1439, 1576]}}, "density_of_states": {"bin_width_cm-1": 100, "percent_of_modes": [19, 36, 19, 11, 0, 0, 0, 0, 0, 0, 0, 0, 4, 4, 3, 4]}, "mean_frequency_cm-1": 358, "mean_frequency_by_element_cm-1": {"Li": 278, "O": 368}, "debye_temperature_of_the_mean_frequency_K": 687, "widest_gap_cm-1": 905, "branch_groups": [{"branches": 20, "range_cm-1": [0, 284], "kinetic_energy_percent": {"O": 95}}, {"branches": 2, "range_cm-1": [301, 310], "kinetic_energy_percent": {"Li": 54, "O": 46}}, {"branches": 1, "range_cm-1": [344, 367], "kinetic_energy_percent": {"Li": 86, "O": 14}}, {"branches": 3, "range_cm-1": [1272, 1478], "kinetic_energy_percent": {"O": 100}}, {"branches": 1, "range_cm-1": [1571, 1580], "kinetic_energy_percent": {"O": 100}}], "zero_point_energy_meV_per_atom": 66.6, "vibrational_free_energy_meV_per_atom": {"50 K": 66, "100 K": 63, "200 K": 47, "298 K": 22, "600 K": -91, "1000 K": -296}, "vibrational_entropy_J_per_K_mol_atoms": {"50 K": 2.9, "100 K": 9.4, "200 K": 20.5, "298 K": 28.2, "600 K": 43.0, "1000 K": 54.8}, "isochoric_heat_capacity_J_per_K_mol_atoms": {"50 K": 6.0, "100 K": 13.0, "200 K": 18.3, "298 K": 20.0, "600 K": 22.4, "1000 K": 23.8}, "isochoric_specific_heat_at_298_K_J_per_g_K": 1.33, "mean_on_site_force_constant_N_per_m": {"Li": 35, "O": 337}, "rms_displacement_along_one_axis_at_298_K_Å": {"Li": 0.171, "O": 0.18}, "rms_displacement_along_one_axis_at_0_K_Å": {"Li": 0.102, "O": 0.084}, "rms_displacement_by_axis_at_298_K_Å": {"Li": {"c": 0.138, "perpendicular to c": 0.185}, "O": {"c": 0.145, "perpendicular to c": 0.195}}}, "structure": {"cell": {"a": 5.764, "c": 11.387}, "sites": [["Li", "3a", 0, 0, 0], ["O", "6c", 0, 0, 0.4472], ["O", "18h", 0.1661, 0.8339, 0.7789]], "relaxed_in": "r²SCAN", "starting_structure": "a calculated one from the Materials Project"}, "ground_state": {"method": "r²SCAN", "program": "dft", "energy_above_hull_meV_per_atom": 56, "magnetic_order": "ferrimagnetic", "kind_of_order_is_decided_in_this_method": false}, "notes_on_the_results": {"notes": ["The zone's boundary is listed only where a wave doubles the cell. The softest mode there has 100% of its kinetic energy on O, and moves the atoms mostly perpendicular to c. O moves furthest.", "It's calculated as a metal, without LO–TO splitting, so if the real crystal has a gap, the top of each band of modes may be too low.", "The remaining notes are on the crystal's structure and ground state.", "The crystal's relaxation began in space group Cm with 9 atoms in the primitive cell, and ended within 0.03 Å of the higher symmetry of space group R-3m.", "The magnetic order is undecided, since the lowest states are too close to rank with confidence.", "The crystal's O₂ or O₃ groups have unpaired electrons, which r²SCAN spreads into a band. The superoxides of K, Rb and Cs are really insulators (Kováčik et al., 2012, arXiv:1206.1423), and this crystal may well be one too."]}, "run_times": {"this_property": ["r²SCAN single point (9 atoms, 640 k-points, spin-polarised): 20 s on 4 vCPUs (AMD EPYC).", "r²SCAN single point, 53 runs (spin-polarised): from 14 s (9 atoms, 12×12×12 k-mesh) to 2.6 min (18 atoms, 864 k-points) on 16 vCPUs (AMD EPYC), summing to 57 min.", "phonopy, phonon spectrum and thermal properties from given force constants (9 atoms): 2 s on 4 vCPUs (AMD EPYC).", "phonopy, phonon density of states from given force constants (9 atoms): 2 s on 4 vCPUs (AMD EPYC).", "phonopy, phonon dispersion from given force constants (9 atoms): 2 s on 4 vCPUs (AMD EPYC).", "Together these used 15 vCPU-hours."]}}